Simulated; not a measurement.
{"formula": "YbRu2O6", "space_group": "P-31m", "property": "refractive index and optical absorption", "method": {"name": "r²SCAN by independent particles, moved to HSE06's gap, without excitons, local fields, phonons or spin–orbit coupling", "program": "dft", "known_error": "We have no test on compounds of ytterbium, and in our tests on 54 other crystals with direct gaps over 1.2 eV, it missed the refractive index measured below the gap by 3% on average."}, "notes": ["Spin–orbit coupling, which is left out, splits a partly filled f shell, and may change the gap and this spectrum markedly.", "The onsets share the error of HSE06's gap. In our one test on a magnet of a 4d or 5d metal HSE06's gap was about 2 eV wider than the measured one, and in 44 magnetic insulators of 3d metals it missed by 0.7 eV on average.", "The remaining notes are on the crystal's structure and ground state.", "r²SCAN binds trivalent Yb too weakly, by about 0.6 eV for each Yb atom beyond its usual error, and divalent YbCl₂ by 0.4, in our tests against measurement. It also puts Yb's filled 4f levels too high, which narrows the gap of a compound of divalent Yb or closes it.", "Beside the open 4f shell of trivalent Ce, Eu or Yb, the gap in r²SCAN usually opens at the 4f levels, and was 4 to 8 times too narrow in our tests on five oxides.", "The magnetic orders were compared without spin–orbit coupling, which is strong on Ru, and can change which is lowest.", "r²SCAN can choose the wrong magnetic order, or give one to a crystal that really has none."], "caution": "Some of these results are doubtful; see the notes after them.", "values": {"refractive_index_at_long_wavelengths": 3.62, "electronic_permittivity": 13.1, "refractive_index_at_589_nm": 2.73, "refractive_index_at_589_nm_by_polarisation": {"across c": 2.78, "along c": 2.7}, "birefringence_at_long_wavelengths": 1.326, "birefringence_at_589_nm": 1.452, "abbe_number": null, "onset_of_direct_absorption_at_1_per_μm_eV": 1.02, "onset_above_band_gap_eV": 0.0, "onset_of_direct_absorption_at_10_per_μm_eV": 1.03, "direct_absorption_at_589_nm_per_μm": 28, "efficiency_of_an_ideal_solar_cell_0.5_μm_thick_by_direct_absorption_percent": 31.6}, "structure": {"cell": {"a": 5.081, "c": 4.868}, "sites": [["Yb", "1a", 0, 0, 0], ["Ru", "2d", "1/3", "2/3", 0.5], ["O", "6k", 0.3546, 0, 0.2777]], "relaxed_in": "r²SCAN", "starting_structure": "a guess, made by putting other elements into another crystal's structure, and relaxing or resizing it with learned potentials"}, "ground_state": {"method": "r²SCAN", "program": "dft", "energy_above_hull_meV_per_atom": 9, "magnetic_order": "antiferromagnetic", "kind_of_order_is_decided_in_this_method": false}, "notes_on_the_results": {"notes": ["The shift to HSE06's gap, of 0.79 eV, is probably set by d or f levels. It would then be false for the other transitions, and this spectrum far from the real one.", "Every transition is moved up by 0.79 eV, which makes the least direct gap 1.02 eV, as in HSE06. That is also its band gap.", "The transition across r²SCAN's least direct gap is weak: its Kane energy 2|p|²/m is 0.03 eV, as a mean over polarisations (0.01 across c and 0.07 along c). No transition at that point up to 3.0 eV higher has a mean Kane energy of 1 eV. But absorption is strong just above that gap, so the transition across the least direct gap doesn't describe the edge.", "The polarisations' onsets lie close together: their spread, from where one reaches 1 per μm to where all do, is 0.03 eV.", "Up to 8 eV, the mean ε₂, smoothed by 0.1 eV, has peaks of 22 at 1.1 eV, 6.4 at 2.1 eV, 5.4 at 2.7 eV and 4.6 at 4.8 eV.", "Light of 589 nm lies above the direct gap, so the index there is the real part of a complex one, which we haven't tested and which can change fast with the wavelength. The mean index doesn't rise from 656 nm to 486, where it is 2.63 and 2.39, so it has no Abbe number.", "Sunlight (AM1.5G) offers 47.4 mA/cm² above the band gap of 1.02 eV, of which a film 500 nm thick on a mirror, with no reflection at its front, absorbs 47.3. With only the radiative loss of a perfect absorber with that gap, a film's efficiency would be 31.6%. That is as uncertain as the absorption near the edge.", "The shift exceeds the gap that it corrects, so the strength of the absorption near the edge is uncertain. Where that absorption is strong, the index is uncertain too, even at long wavelengths. In a magnet one shift for all transitions is crude, and those within an ion's own shell, which colour many such crystals, are missing. Its magnetic order, with its orbitals, has less symmetry than the given structure, and so adds to any difference between polarisations. Domains, or warmth, would average that part out. r²SCAN misplaces the f levels of Yb, so the transitions from or to them are unreliable.", "The order of its spins splits polarisations that the given structure makes alike, so the spread of the onsets is unsure, and the birefringence may owe something to that order.", "HSE06 can hold up moments and open a false gap in a compound of a 4d or 5d metal that is really a metal, as many ruthenates and molybdates are.", "The remaining notes are on the crystal's structure and ground state.", "The magnetic order is undecided, since the states that were compared may fill their orbitals differently.", "An earlier run with moments ended about 51 meV per atom below the ground state that is given, in a state of the electrons that the final runs didn't find again. So the crystal's energy is probably too high by about that, and the differences between its magnetic orders are in doubt.", "In its magnetic order, a distortion strains the crystal by up to 1.3% and shifts atoms by up to 0.07 Å, which is averaged out in the structure that is given."]}, "run_times": {"this_property": ["HSE06 single point with band energies (18 atoms, 36 k-points, bands at 9 k-points, spin-polarised): 17 min on 16 vCPUs (Intel Xeon).", "r²SCAN single point with independent-particle optics, 2 runs (18 atoms, 224 k-points, spin-polarised): 4.0 min (1 k-point for the optics, 51 empty bands) and 59 min (80 empty bands, k·p interpolation between the k-points) on 16 vCPUs.", "Together these used 21 vCPU-hours."]}}